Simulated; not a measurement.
{"formula": "MgBr2", "space_group": "P-3m1", "property": "relaxed structure and ground state", "method": {"name": "PBE0", "program": "dft", "in_general": "The crystal is relaxed with density functional theory in a plane-wave PAW code, using PBE0, a hybrid functional with a quarter of exact exchange, with spin. DFT starts from a learned potential's guess (PET-MAD or PET-OMat) where that lies near the starting structure, and from the starting structure too where the guess goes far. A few collinear magnetic orders are tried wherever a moment survives, and the relaxation keeps the starting symmetry unless such an order lowers it. All this is at 0 K, for perfectly ordered crystals, without zero-point energy, spin–orbit coupling, a Hubbard U or long-range dispersion forces. Here r²SCAN relaxes each crystal first and searches its magnetic orders. PBE0 then relaxes it again on a coarser k-mesh, and its energy is corrected to the usual mesh by the change that r²SCAN shows between the two. In HSE06, where we tested it, that leaves an error of about 2 meV per atom in an insulator, and up to 20 in a metal. Where both functionals give a crystal no moments and a gap of over 0.15 eV, and r²SCAN shows that the coarser mesh displaces its structure, that is corrected in the same way."}, "values": {"volume_Å3_per_atom": 30.67, "density_g_per_cm3": 3.32, "formation_energy_eV_per_atom": -1.671, "band_gap_eV": 6.48, "least_direct_gap_eV": 6.48, "magnetic_order": "none"}, "structure": {"cell": {"a": 3.853, "c": 7.155}, "sites": [["Mg", "1a", 0, 0, 0], ["Br", "2d", "1/3", "2/3", 0.2085]], "relaxed_in": "PBE0", "starting_structure": "a calculated one from the Materials Project", "before_relaxation": {"space_group": "P-3m1", "cell": {"a": 3.857, "c": 6.402}, "sites": [["Mg", "1a", 0, 0, 0], ["Br", "2d", "1/3", "2/3", 0.2335]]}}, "measured": ["Measured at an unlisted temperature: a = 3.810 Å and c = 6.260 Å (Wyckoff, Crystal Structures, volume 1, 1963; COD 9009107). The relaxed volume is 16.9% larger. Only the cell is compared, since that entry's coordinates are uncertain."], "notes_on_the_results": {"notes": ["Relaxed MgBr₂: space group P-3m1, 3 atoms in the primitive cell, 30.67 Å³ per atom, 3.32 g/cm³", "Neighbours: Mg has 6 Br at 2.68 Å [MgBr₆ octahedron]. Br has 3 Mg at 2.68 Å. The shortest Mg–Mg distance is 3.85 Å.", "The strongest bonds, judged by their lengths, form layers, and the shortest contact between those is Br–Br at 4.73 Å.", "Formation energy: −1.671 eV per atom, from hcp Mg (space group P6_3/mmc) and solid Br₂ (space group Cmce).", "Magnetism: no moments.", "r²SCAN had relaxed the crystal to 27.98 Å³ per atom.", "Band gap (PBE0): 6.48 eV, direct, at Γ. On this structure r²SCAN's gap is 5.39 eV, and direct."]}, "run_times": {"this_calculation": ["r²SCAN single point, 3 runs (3 atoms): from 2 s (36 k-points) to 3 s (450 k-points) on 4 vCPUs (AMD EPYC), summing to 8 s.", "r²SCAN relaxation, 2 runs (3 atoms): 4 s (144 k-points, 6 steps) and 5 s (576 k-points, 3 steps) on 4 vCPUs (AMD EPYC).", "PBE0 relaxation, 2 runs (3 atoms): 7 s (36 k-points, 4 steps) and 8 s (48 k-points, 7 steps) on 16 vCPUs.", "r²SCAN single point with band energies, 2 runs (3 atoms, 144 k-points): 3 s (bands at 3 k-points) and 4 s (bands at 76 k-points) on 4 vCPUs (AMD EPYC).", "PBE0 single point (3 atoms, 75 k-points): 4 s on 16 vCPUs (AMD EPYC).", "Together these used 6.7 vCPU-minutes."]}}